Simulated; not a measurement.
{"formula": "C2H3KS3", "space_group": "P2_1/c", "property": "Seebeck coefficient against doping and temperature", "of": {"carriers": "electrons"}, "method": {"name": "Boltzmann equation at a constant relaxation time, on HSE06's bands with spin–orbit coupling, as our own script fitted them to its levels and r²SCAN's", "program": "The DFT code and BoltzTraP2 26.3.1", "known_error": "In our only tests with gaps over 1 eV in r²SCAN, on three oxides and TiCoSb, whose gaps reach 2.2 eV, it fell short of all 14 measured coefficients, typically by a third."}, "notes": ["BoltzTraP2 interpolated the bands from 176 k-points that symmetry leaves distinct, and misses further points near the edges by about 2 meV.", "Each mass is that of one parabolic band with as many electrons and the same conductivity or Seebeck coefficient.", "The values without an axis are for grains of all orientations side by side. In so low a symmetry the axes are the conductivity's principal ones, which are found anew at each doping and temperature.", "While one sign of carrier conducts, the coefficient depends on how the relaxation time changes with energy, and not on its length. The second set of values has scattering in proportion to the density of states, which in doped crystals missed measurements by more, nearly always falling short, and sometimes had the wrong sign.", "The highest power factor is sought among the dopings of 10¹⁷ to 10²¹ per cm³ that give the coefficient the carriers' own sign, and leave the Fermi level within 0.5 eV of the gap.", "Doping only moves the Fermi level in the static crystal's bands, which is crude at 10²¹ per cm³. Phonon drag and polarons are left out, and whether the crystal can be so doped or so heated isn't calculated.", "The remaining notes are on the crystal's structure and ground state.", "The gap in r²SCAN+rVV10 is typically 20 to 30% too narrow, by our tests."], "structure": {"cell": {"a": 7.552, "b": 6.519, "c": 12.718, "beta": 91.39}, "sites": [["K", "4e", 0.0022, 0.1793, 0.1181], ["C", "4e", 0.2067, 0.1964, 0.3835], ["C", "4e", 0.4541, 0.5388, 0.1656], ["H", "4e", 0.3879, 0.0315, 0.7319], ["H", "4e", 0.4165, 0.0383, 0.5923], ["H", "4e", 0.4216, 0.7014, 0.1603], ["S", "4e", 0.0189, 0.679, 0.1285], ["S", "4e", 0.3122, 0.0096, 0.3078], ["S", "4e", 0.3205, 0.1297, 0.9548]], "relaxed_in": "r²SCAN+rVV10", "starting_structure": "a measured one from the Crystallography Open Database"}, "values": {"net_doping_per_cm3": [1e+18, 1e+19, 1e+20, 1e+21], "seebeck_coefficient_microvolt_per_K": {"300 K": [-701, -503, -305, -109], "600 K": [-746, -547, -349, -146], "900 K": [-768, -569, -371, -168]}, "seebeck_coefficient_with_scattering_by_density_of_states_microvolt_per_K": {"300 K": [-680, -482, -287, -111], "600 K": [-751, -552, -354, -159], "900 K": [-777, -578, -380, -180]}, "seebeck_coefficient_by_axis_microvolt_per_K": {"best conducting": {"300 K": [-710, -512, -314, -116], "600 K": [-749, -551, -352, -147], "900 K": [-767, -568, -369, -165]}, "second": {"300 K": [-690, -492, -294, -98], "600 K": [-738, -540, -341, -140], "900 K": [-760, -562, -363, -160]}, "third": {"300 K": [-688, -490, -292, -102], "600 K": [-767, -569, -371, -186], "900 K": [-837, -638, -441, -254]}}, "conductivity_over_relaxation_time_1e18_per_ohm_m_s": {"300 K": [0.0087, 0.086, 0.85, 7.5], "600 K": [0.0068, 0.068, 0.67, 6.0], "900 K": [0.0056, 0.056, 0.56, 5.1]}, "conductivity_over_relaxation_time_by_axis_1e18_per_ohm_m_s": {"best conducting": {"300 K": [0.014, 0.14, 1.4, 13], "600 K": [0.012, 0.12, 1.2, 11], "900 K": [0.0097, 0.097, 0.97, 8.8]}, "second": {"300 K": [0.011, 0.11, 1.1, 8.5], "600 K": [0.0078, 0.078, 0.77, 6.7], "900 K": [0.0063, 0.063, 0.62, 5.5]}, "third": {"300 K": [0.0011, 0.011, 0.1, 0.83], "600 K": [0.00082, 0.0082, 0.081, 0.74], "900 K": [0.00084, 0.0084, 0.084, 0.84]}}, "fermi_level_above_the_conduction_band_bottom_eV": {"300 K": [-0.16, -0.1, -0.04, 0.04], "600 K": [-0.36, -0.24, -0.12, 0.02], "900 K": [-0.57, -0.39, -0.21, -0.01]}, "conductivity_mass_in_electron_masses": {"300 K": [3.3, 3.3, 3.3, 3.8], "600 K": [4.2, 4.2, 4.2, 4.7], "900 K": [5.0, 5.0, 5.1, 5.6]}, "seebeck_mass_in_electron_masses": {"300 K": [5.0, 5.0, 4.9, 4.0], "600 K": [3.5, 3.5, 3.5, 2.9], "900 K": [2.8, 2.8, 2.8, 2.4]}, "highest_power_factor_over_relaxation_time_1e10_W_per_m_K2_s": {"300 K": 11, "600 K": 14, "900 K": 15}, "doping_at_that_power_factor_per_cm3": {"300 K": 4e+20, "600 K": 6e+20, "900 K": 7e+20}, "seebeck_coefficient_at_that_power_factor_microvolt_per_K": {"300 K": -180, "600 K": -191, "900 K": -196}, "gap_of_these_bands_eV": 3.28}, "ground_state": {"method": "r²SCAN+rVV10", "program": "dft", "energy_above_hull_meV_per_atom": 99, "magnetic_order": "none"}, "notes_on_the_results": {"notes": ["The bands are r²SCAN's, corrected by a fit to HSE06's own levels at 35 k-points. Near the edges the fit misses a point that is left out of it by about 6 meV, on average.", "The bands have a gap of 3.28 eV, against a gap of 2.49 eV in r²SCAN with spin–orbit coupling.", "Within 0.3 eV of their bottom, the conduction bands have minima at a point near k = (0, 0.37, 0) (2 valleys) and at the zone-boundary point k = (0.5, 0.5, −0.5) (one valley, shared by 2 bands, 0.23 eV higher). Here k is in the reciprocal axes of the conventional cell. Near the valence band's top the fit misses one of HSE06's own levels by 31 meV. Valleys with a barrier of under 15 meV between them count as one."]}, "run_times": {"this_property": ["r²SCAN single point (36 atoms, 18 k-points): 18 s on 4 vCPUs (AMD EPYC).", "r²SCAN single point (36 atoms, 64 k-points): 14 s on 16 vCPUs (AMD EPYC).", "r²SCAN single point with band energies, 2 runs (36 atoms, 18 k-points): 16 s (bands at 34 k-points) and 21 s (bands at 57 k-points) on 16 vCPUs (AMD EPYC).", "r²SCAN+SOC single point with band energies, 7 runs (36 atoms, 18 k-points): from 11 s (bands at 7 k-points) to 61 s (bands at 72 k-points) on 16 vCPUs, summing to 4.1 min.", "Gaussian-process model of a hybrid's correction to the bands, 3 runs: 2 s each on 4 vCPUs (AMD EPYC), summing to 6 s.", "HSE06+SOC single point with band energies, 3 runs (36 atoms, 8 k-points, light settings): from 2.8 min (bands at 9 k-points) to 4.5 min (bands at 12 k-points) on 32 vCPUs (Intel Xeon), summing to 10 min.", "BoltzTraP2, band interpolation and Boltzmann transport (36 atoms, 20 bands, 176 irreducible k-points): 6 s on 4 vCPUs (AMD EPYC).", "BoltzTraP2, band interpolation and search for valleys (36 atoms, 20 bands, 176 irreducible k-points): 3 s on 4 vCPUs (AMD EPYC).", "Together these used 6.9 vCPU-hours."]}}